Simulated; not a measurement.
{"formula": "Ba6BiSb2As", "space_group": "P2_1/c", "property": "effective masses", "method": {"name": "r²SCAN+rVV10 without spin–orbit coupling or phonons, as the bare bands' conductivity masses, averaged over each edge's carriers at 300 K", "program": "The DFT code and BoltzTraP2 26.3.1"}, "notes": ["A carrier's mass is the harmonic mean over directions.", "The distance to the next band is the least at one k-point, among the states within 0.1 eV of the edge.", "Spin–orbit coupling on its heavy atoms can change the masses markedly.", "Coordinates of k are in the reciprocal axes of the conventional cell.", "The remaining notes are on the crystal's structure and ground state.", "Without spin–orbit coupling, the gap in r²SCAN+rVV10 of a compound of Pb, Bi or Po can be far wider than the real one, as it is in PbTe and Bi₂Te₃.", "With spin–orbit coupling a gap in r²SCAN+rVV10 is usually too narrow, so it needn't be nearer the real one than the gap without."], "caution": "Some of these results are doubtful; see the notes after them.", "structure": {"cell": {"a": 8.479, "b": 9.132, "c": 14.574, "beta": 125.24}, "sites": [["Ba", "4e", 0.1235, 0.1783, 0.4311], ["Ba", "4e", 0.2503, 0.6949, 0.4245], ["Ba", "4e", 0.4116, 0.0799, 0.2588], ["Bi", "2a", 0, 0, 0], ["Sb", "4e", 0.2195, 0.0818, 0.748], ["As", "2d", 0.5, 0, 0.5]], "relaxed_in": "r²SCAN+rVV10", "starting_structure": "a calculated one from the Alexandria database"}, "values": {"electron_mass_mₑ": 0.28, "electron_masses_by_direction_mₑ": {"at 6° from [10−1]": 0.25, "across that direction": 0.29}, "electron_density_of_states_mass_mₑ": 0.25, "effective_density_of_conduction_states_at_300_K_per_cm3": 3.2e+18, "conduction_bottom_at": "Γ", "distance_to_the_next_conduction_band_eV": 0.49, "hole_mass_mₑ": 3.4, "hole_masses_by_direction_mₑ": {"along b": 2.7, "at 5° from a": 3.0, "at 5° from the normal to the ab plane": 5.5}, "hole_density_of_states_mass_mₑ": 5.7, "effective_density_of_valence_states_at_300_K_per_cm3": 3.4e+20, "valence_top_at": "Γ", "distance_to_the_next_valence_band_eV": 0.0}, "ground_state": {"method": "r²SCAN+rVV10", "program": "dft", "energy_above_hull_meV_per_atom": 78, "magnetic_order": "none"}, "notes_on_the_results": {"notes": ["With spin–orbit coupling the valence top is at the zone-boundary point k = (0.5, 0.5, −0.5), so the holes' masses may differ from these."], "on_the_method": {"known_error": "We have no test on bands as narrow as its holes', whose masses depend strongly on the functional, and whose real carriers often hop as small polarons."}}, "run_times": {"this_property": ["r²SCAN+rVV10 single point with band energies, 6 runs (20 atoms, 24 k-points): from 23 s (bands at 22 k-points) to 2.8 min (bands at 320 k-points) on 16 vCPUs, summing to 7.8 min.", "BoltzTraP2, band interpolation and Boltzmann transport (20 atoms, 12 bands, 492 irreducible k-points): 12 s on 4 vCPUs (AMD EPYC).", "Together these used 2.1 vCPU-hours."]}}